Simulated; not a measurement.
{"formula": "MgF2", "space_group": "P4_2/mnm", "property": "a dopant's or impurity's charge states, levels and formation energy", "of": {"defect": "interstitial Au"}, "series": ["Guests between the atoms in MgF2 (P4_2/mnm)", "Au between the atoms in different crystals"], "results": {"r²SCAN": {"method": {"name": "r²SCAN supercell at one k-point, searched from several starting structures in PBEsol, corrected for its size, and set against HSE06's band edges, with the energies of the states that are stable or nearly so from a larger supercell of 192 atoms", "program": "VASP 6.6.1 for the supercells and the alignment of the band edges, and our DFT code for the host's permittivities, gap in HSE06 and competing phases, with our own scripts for the search, the relaxations and the size correction", "known_error": "As it's run here, against 10 measured levels of interstitials (all in Si or Ge), this method was 0.08 eV off on average, or 7% of the gap (18% at worst), where guessing mid-gap is 27% off. Any that it didn't find in the gap (2) count as at its edge. That passed our mark. As it's run here, against 33 measured levels of 4d and 5d metals on a site (21 in Si or Ge), this method was 0.18 eV off on average, or 14% of the gap (35% at worst), and mostly too high, where guessing mid-gap is 26% off. Any that it didn't find in the gap (5) count as at its edge. That passed our mark. The tests of the method as it's run here weren't blind: the calculation, and our rules for which values count, were refined after results on those cases had been seen, though nothing was fitted to them. Formation energies were checked only for 8 interstitial 3d metals in Si, and were 0.43 eV (16%) from measured ones on average, and mostly too low.", "formation_energies": "They are VASP's, all lowered by 0.05 eV, which is our DFT code's difference from it on single points at a charge of +1, each with its own elements. That is because VASP's PAW files here are lighter. At a charge of +3 the shifted energy still lies about 0.23 eV above our DFT code's."}, "values": {"host_band_gap_in_HSE06_eV": 9.47, "stable_charges": [3, 2, 1, -1], "further_charges_may_be_stable": true, "transition_levels": [{"charges": "+3/+2", "above_valence_band_eV": 1.0, "below_conduction_band_eV": 8.47}, {"charges": "+2/+1", "above_valence_band_eV": 2.86, "below_conduction_band_eV": 6.61}, {"charges": "+1/-1", "above_valence_band_eV": 5.77, "below_conduction_band_eV": 3.7}], "formation_energy_with_fermi_level_at_valence_band_top_eV": {"+3": -2.6, "+2": -1.6, "+1": 1.26, "0": 7.14, "-1": 12.79}, "formation_energy_with_fermi_level_in_mid_gap_eV": 5.99, "growth_for_these_energies": {"favours_the_defect": "most", "chemical_potentials_from_elements_at_0_K_eV": {"Au": 0.0}, "in_equilibrium_with": ["elemental Au"]}, "unpaired_electrons": {"+3": 0, "+2": 1, "+1": 0, "-1": 0}, "capture_of_a_carrier": {"charge_before": -1, "captures": "hole", "zero_phonon_line_eV": 5.65, "relaxation_energy_eV": 1.83, "mean_phonon_energy_meV": null, "huang_rhys_factor": null, "classical_barrier_to_nonradiative_capture_eV": null, "emission_peak_if_radiative_eV": 3.83, "emission_width_at_300_K_eV": null}}, "bader_charges": {"method": "Bader's partition of r²SCAN's density in our DFT code, on VASP's structures and spins, in units of e. They are usually much smaller than formal charges.", "by_the_cell's_charge": {"+3": {"guest": 1.57, "nearest_neighbours": [{"element": "F", "count": 4, "mean_charge": -0.64, "in_the_perfect_crystal": -0.9}]}, "+2": {"guest": 1.17, "nearest_neighbours": [{"element": "F", "count": 3, "mean_charge": -0.73, "in_the_perfect_crystal": -0.9}]}, "+1": {"guest": 0.6, "nearest_neighbours": [{"element": "F", "count": 3, "mean_charge": -0.81, "in_the_perfect_crystal": -0.9}]}, "−1": {"guest": -0.76, "nearest_neighbours": [{"element": "Mg", "count": 3, "mean_charge": 1.77, "in_the_perfect_crystal": 1.8}, {"element": "F", "count": 5, "mean_charge": -0.9, "in_the_perfect_crystal": -0.9}]}}}, "second_code": {"method": "Our DFT code repeated the stable states in r²SCAN as single points on VASP's structures and spins, with its own PAW files and its own energies of the elements. It then searched each for a lower electronic state, with the spin free and the atoms held. The structures, the band edges, any change in a larger supercell and any hydrogen-like estimate are taken from the first calculation, so those aren't checked.", "levels_above_valence_band": {"(+3/+2)": {"VASP_eV": 1.0, "dft_eV": 1.15, "difference_as_percent_of_the_gap": 1.6}, "(+2/+1)": {"VASP_eV": 2.86, "dft_eV": 2.94, "difference_as_percent_of_the_gap": 0.8}, "(+1/−1)": {"VASP_eV": 5.77, "dft_eV": 5.79, "difference_as_percent_of_the_gap": 0.3}}, "formation_energy_from_the_elements_in_mid_gap": {"VASP_eV": 6.04, "dft_eV": 5.99, "difference_as_percent": -0.8}, "search_by_charge": {"+3": "It found no state more than 0.05 eV lower.", "+2": "It found no state more than 0.05 eV lower.", "+1": "It found no state more than 0.05 eV lower.", "−1": "It found no state more than 0.05 eV lower."}}, "g0w0": {"method": "Our DFT code ran G₀W₀ from r²SCAN, without spin–orbit coupling, on the host's own cell, with a k-mesh of 5×3×3, and on the defect's closed shells, with the supercell's 78 sites and one k-point. A closed shell's quasiparticle gives the level with the atoms held, and our own code corrects that for the cell's size, taking its charge as a point. VASP's energy of the relaxation that follows is added where an electron leaves, and subtracted where one arrives. A level that takes several electrons at once is the mean of its steps. These levels weren't converged in the cell's size or checked against measurements, and a d or f level can depend strongly on the functional from which G₀W₀ starts.", "host's_gap_eV": 12.54, "levels": {"(+3/+2)": {"r²SCAN's_level_as_percent_of_HSE06's_gap": 11, "G₀W₀'s_level_above_its_valence_band_eV": 2.21, "as_percent_of_its_gap": 18, "steps": [{"from_charge": 3, "to_charge": 2, "G₀W₀'s_level_with_the_atoms_held_eV": 4.59, "r²SCAN's_relaxation_energy_eV": 2.24, "further_fall_to_the_orientation_as_found_eV": 0.06, "note": "That relaxation is to the final state as relaxed again from its copy nearest the initial structure. The further fall is probably an artefact of this supercell and its k-point. It enters the level as a relaxation does, since the larger supercell's change counts from the orientation as found.", "change_in_a_larger_supercell_eV": -0.08}]}, "(+2/+1)": {"r²SCAN's_level_as_percent_of_HSE06's_gap": 30, "G₀W₀'s_level_above_its_valence_band_eV": 4.6, "as_percent_of_its_gap": 37, "steps": [{"from_charge": 1, "to_charge": 2, "G₀W₀'s_level_with_the_atoms_held_eV": 2.59, "r²SCAN's_relaxation_energy_eV": 2.03, "change_in_a_larger_supercell_eV": -0.02}]}, "(+1/−1)": {"r²SCAN's_level_as_percent_of_HSE06's_gap": 61, "G₀W₀'s_level_above_its_valence_band_eV": 7.55, "as_percent_of_its_gap": 60, "steps": [{"from_charge": 1, "to_charge": 0, "G₀W₀'s_level_with_the_atoms_held_eV": 10.04, "r²SCAN's_relaxation_energy_eV": 2.23, "change_in_a_larger_supercell_eV": -0.09}, {"from_charge": -1, "to_charge": 0, "G₀W₀'s_level_with_the_atoms_held_eV": 5.57, "r²SCAN's_relaxation_energy_eV": 1.83, "change_in_a_larger_supercell_eV": -0.01}]}}}}, "HSE06": {"method": {"name": "HSE06 supercell at one k-point, with the atoms relaxed from where r²SCAN left them after a search in PBEsol, and also from where the other hybrid did, and corrected for its size, with r²SCAN's changes of energy in a larger supercell of 192 atoms", "program": "Our DFT code, after the semilocal runs in VASP 6.6.1, with our own scripts for the search, the relaxations and the size correction", "known_error": "As it's run here, against 9 measured levels of interstitials (all in Si or Ge), this method was 0.13 eV off on average, or 12% of the gap (28% at worst), where guessing mid-gap is 26% off. Any that it didn't find in the gap (2) count as at its edge. That missed our pass mark, since it lacked over a fifth of the levels. It gave no value for 1 more. As it's run here, against 33 measured levels of 4d and 5d metals on a site (21 in Si or Ge), this method was 0.12 eV off on average, or 10% of the gap (32% at worst), and mostly too high, where guessing mid-gap is 26% off. Any that it didn't find in the gap (6) count as at its edge. That passed our mark. The tests of the method as it's run here weren't blind: the calculation, and our rules for which values count, were refined after results on those cases had been seen, though nothing was fitted to them."}, "values": {"host_band_gap_eV": 9.47, "stable_charges": [3, 2, 1, -1], "further_charges_may_be_stable": true, "transition_levels": [{"charges": "+3/+2", "above_valence_band_eV": 1.09, "below_conduction_band_eV": 8.38}, {"charges": "+2/+1", "above_valence_band_eV": 2.83, "below_conduction_band_eV": 6.63}, {"charges": "+1/-1", "above_valence_band_eV": 5.96, "below_conduction_band_eV": 3.51}]}}, "DD-RSH-CAM": {"method": {"name": "DD-RSH-CAM supercell at one k-point, with the atoms relaxed from where r²SCAN left them after a search in PBEsol, and also from where the other hybrid did, and corrected for its size, with r²SCAN's changes of energy in a larger supercell of 192 atoms", "program": "Our DFT code, after the semilocal runs in VASP 6.6.1, with our own scripts for the search, the relaxations and the size correction", "known_error": "As it's run here, against 9 measured levels of interstitials (all in Si or Ge), this method was 0.23 eV off on average, or 20% of the gap (54% at worst), and mostly too high, where guessing mid-gap is 26% off. Any that it didn't find in the gap (2) count as at its edge. That missed our pass mark, since it lacked over a fifth of the levels. It gave no value for 1 more. As it's run here, against 31 measured levels of 4d and 5d metals on a site (21 in Si or Ge), this method was 0.17 eV off on average, or 13% of the gap (32% at worst), and mostly too high, where guessing mid-gap is 25% off. Any that it didn't find in the gap (6) count as at its edge. That passed our mark. It gave no value for 2 more. The tests of the method as it's run here weren't blind: the calculation, and our rules for which values count, were refined after results on those cases had been seen, though nothing was fitted to them."}, "values": {"host_band_gap_eV": 14.21, "stable_charges": [3, 2, 1, -1], "further_charges_may_be_stable": true, "transition_levels": [{"charges": "+3/+2", "above_valence_band_eV": 4.06, "below_conduction_band_eV": 10.16}, {"charges": "+2/+1", "above_valence_band_eV": 6.0, "below_conduction_band_eV": 8.21}, {"charges": "+1/-1", "above_valence_band_eV": 9.68, "below_conduction_band_eV": 4.54}], "capture_of_a_carrier": {"charge_before": 2, "captures": "electron", "zero_phonon_line_eV": 8.21, "relaxation_energy_eV": 2.2, "mean_phonon_energy_meV": 62, "huang_rhys_factor": 35.5, "classical_barrier_to_nonradiative_capture_eV": 4.09, "emission_peak_if_radiative_eV": 6.01, "emission_width_at_300_K_eV": 0.95}}}}, "agreement": "The functionals r²SCAN, HSE06 and DD-RSH-CAM agree that this defect can turn positive (a donor level) or negative (an acceptor level), and that it is stable at a charge of +3, +2, +1 and −1. A level counts here however deep it is, and needn't dope the crystal. Further charges may be stable in each. Of the levels that can be compared, (+3/+2) differs most: r²SCAN, HSE06 and DD-RSH-CAM put it 11%, 12% and 29% of the way up their gaps, and differ by 18% of the gap. These results aren't independent: the hybrids start from r²SCAN's structures and spins, or from each other's, and try no other charge, and r²SCAN takes HSE06's band edges.", "formation_energy_from_the_elements_in_mid_gap": {"about": "The guest comes from its element at 0 K, and any atom that it replaces returns to its own, so no compound limits their chemical potentials. The Fermi level is in the middle of HSE06's gap, and each method has its own lowest charge there. The elements have r²SCAN's structures and magnetic orders in each method, but for weak moments and moves worth under 0.05 eV, and any change that r²SCAN found in a larger supercell is added in each. Unless it's noted otherwise, the r²SCAN and rev-vdW-DF2 values are VASP's, shifted by our DFT code's difference from it on single points in r²SCAN. The HSE06 value comes from the same code and supercells as its levels, with no dispersion forces. The rev-vdW-DF2 value comes from single points in VASP on r²SCAN's structures and spins, at each charge within 0.5 eV of the lowest in r²SCAN. HSE06's and rev-vdW-DF2's formation energies haven't been checked against measurements.", "r²SCAN": {"program": "VASP, shifted towards our DFT code", "charge": 1, "energy_eV": 5.99}, "HSE06": {"program": "our DFT code", "charge": 1, "energy_eV": 6.14, "by_charge_with_fermi_level_at_valence_band_top_eV": {"+3": -2.51, "+2": -1.42, "+1": 1.41, "−1": 13.33}}, "rev-vdW-DF2": {"program": "VASP, shifted towards our DFT code", "charge": 1, "energy_eV": 6.22}, "agreement": {"on_the_sign": "they agree", "spread_eV": 0.23, "spread_as_percent_of_the_mean_size": 4}}, "explaining_quantities": {"about": "These are for the first supercell, and the charges that came out stable, except those whose energy is only an estimate. Each functional relaxes from the last one's structure, and stops once it's predicted to gain under 8 meV more (16 in r²SCAN, after its first step), so distances may be a few hundredths of an Å off its own minimum, or still the last one's. One k-point can split bonds that should be equal, by as much as 6% for a soft centre in a narrow gap, and so a splitting of that size doesn't show a real distortion. A guest's move off its site may be false too. Orbitals are Kohn–Sham ones at the supercell's one k-point, which misses the band edges, and count from that functional's own valence-band top with no correction for the cell's charge, so they aren't transition levels. The nearest atoms needn't all be bonded.", "host_band_edges_on_r²SCAN's_structure_with_the_mean_potentials_aligned": {"r²SCAN": {"valence_band_top_eV": 0.0, "conduction_band_bottom_eV": 8.05}, "HSE06": {"valence_band_top_eV": -1.13, "conduction_band_bottom_eV": 8.34}}, "host_static_permittivity_in_r²SCAN_principal_values": [4.6, 5.4, 5.4], "r²SCAN": {"moments_and_shares": "within VASP's atomic spheres", "by_charge": {"+3": {"nearest_atoms_Å": {"F": [1.9, 1.92, 1.98, 2.01]}, "largest_move_of_a_host_atom_Å": 2.05, "the_cell's_moment_μB": 0, "highest_filled_orbital": {"eV": -0.11, "percent_on_the_guest": 6}, "lowest_empty_orbital": {"eV": 2.09, "percent_on_the_guest": 57}}, "+2": {"nearest_atoms_Å": {"F": [2.02, 2.02, 2.12, 2.5]}, "largest_move_of_a_host_atom_Å": 2.03, "the_cell's_moment_μB": 1, "moment_on_the_guest_μB": 0.65, "highest_filled_orbital": {"eV": 1.21, "percent_on_the_guest": 59}, "lowest_empty_orbital": {"eV": 2.61, "percent_on_the_guest": 69}}, "+1": {"nearest_atoms_Å": {"F": [2.13, 2.2, 2.21, 2.63]}, "largest_move_of_a_host_atom_Å": 1.75, "the_cell's_moment_μB": 0, "highest_filled_orbital": {"eV": 2.69, "percent_on_the_guest": 80}, "lowest_empty_orbital": {"eV": 6.18, "percent_on_the_guest": 59}}, "-1": {"nearest_atoms_Å": {"Mg": [2.47, 2.49, 2.52], "F": [2.57, 2.68, 2.73, 2.79, 2.87, 3.01, 3.03, 3.06]}, "largest_move_of_a_host_atom_Å": 2.88, "the_cell's_moment_μB": 0, "highest_filled_orbital": {"eV": 3.65, "percent_on_the_guest": 65}, "lowest_empty_orbital": {"eV": 8.73, "percent_on_the_guest": 20}}}}, "HSE06": {"moments_and_shares": "Hirshfeld's and Voronoi's, in our DFT code", "by_charge": {"+3": {"nearest_atoms_Å": {"F": [1.89, 1.9, 1.95, 1.96]}, "largest_move_of_a_host_atom_Å": 2.06, "the_cell's_moment_μB": 0, "highest_filled_orbital": {"eV": -0.07, "percent_on_the_guest": 26}, "lowest_empty_orbital": {"eV": 4.28, "percent_on_the_guest": 53}}, "+2": {"nearest_atoms_Å": {"F": [2.0, 2.0, 2.11, 2.48]}, "largest_move_of_a_host_atom_Å": 2.04, "the_cell's_moment_μB": 1, "moment_on_the_guest_μB": 0.68, "highest_filled_orbital": {"eV": 1.52, "percent_on_the_guest": 52}, "lowest_empty_orbital": {"eV": 4.55, "percent_on_the_guest": 65}}, "+1": {"nearest_atoms_Å": {"F": [2.13, 2.17, 2.19, 2.62]}, "largest_move_of_a_host_atom_Å": 1.79, "the_cell's_moment_μB": 0, "highest_filled_orbital": {"eV": 2.96, "percent_on_the_guest": 73}, "lowest_empty_orbital": {"eV": 7.98, "percent_on_the_guest": 41}}, "-1": {"nearest_atoms_Å": {"Mg": [2.48, 2.51, 2.53], "F": [2.55, 2.67, 2.71, 2.77, 2.86, 3.02, 3.03, 3.08]}, "largest_move_of_a_host_atom_Å": 2.87, "the_cell's_moment_μB": 0, "highest_filled_orbital": {"eV": 4.55, "percent_on_the_guest": 51}, "lowest_empty_orbital": {"eV": 10.13, "percent_on_the_guest": 11}}}}, "DD-RSH-CAM": {"moments_and_shares": "Hirshfeld's and Voronoi's, in our DFT code", "by_charge": {"+3": {"nearest_atoms_Å": {"F": [1.86, 1.87, 1.91, 1.92]}, "largest_move_of_a_host_atom_Å": 2.08, "the_cell's_moment_μB": 0, "highest_filled_orbital": {"eV": 0.27, "percent_on_the_guest": 47}, "lowest_empty_orbital": {"eV": 9.82, "percent_on_the_guest": 57}}, "+2": {"nearest_atoms_Å": {"F": [1.98, 2.0, 2.1, 2.45]}, "largest_move_of_a_host_atom_Å": 2.08, "the_cell's_moment_μB": 1, "moment_on_the_guest_μB": 0.75, "highest_filled_orbital": {"eV": 1.91, "percent_on_the_guest": 51}, "lowest_empty_orbital": {"eV": 10.17, "percent_on_the_guest": 71}}, "+1": {"nearest_atoms_Å": {"F": [2.16, 2.17, 2.17, 2.65]}, "largest_move_of_a_host_atom_Å": 1.97, "the_cell's_moment_μB": 0, "highest_filled_orbital": {"eV": 4.02, "percent_on_the_guest": 75}, "lowest_empty_orbital": {"eV": 13.17, "percent_on_the_guest": 38}}, "-1": {"nearest_atoms_Å": {"Mg": [2.5, 2.52, 2.54], "F": [2.56, 2.7, 2.7, 2.77, 2.87, 3.02, 3.05, 3.06]}, "largest_move_of_a_host_atom_Å": 2.93, "the_cell's_moment_μB": 0, "highest_filled_orbital": {"eV": 6.73, "percent_on_the_guest": 53}, "lowest_empty_orbital": {"eV": 14.85, "percent_on_the_guest": 17}}}}}, "structure": {"host": {"relaxed_in": "r²SCAN", "relaxed_by": "our DFT code", "cell": {"a": 4.619, "c": 3.045}, "sites": [["Mg", "2a", 0, 0, 0], ["F", "4f", 0.303, 0.303, 0]], "starting_structure": "a measured one from the Crystallography Open Database"}, "defect_in_r²SCAN": {"supercell_vectors_Å": [[9.239, 0.0, -3.045], [0.0, 4.619, -9.134], [4.619, 9.239, 0.0]], "the_16_nearest_atoms_from_the_guest_by_charge_Å": {"+3": [["F", -1.74, 0.27, -0.72], ["F", 1.51, -0.34, 1.14], ["F", 0.89, -0.04, -1.77], ["F", -0.94, 0.13, 1.77], ["F", -0.67, -2.29, 1.07], ["F", 1.56, 2.18, -0.41], ["F", -0.86, 2.55, 0.97], ["Mg", 0.2, -1.36, 2.66], ["F", -0.79, -2.15, -1.94], ["Mg", -2.48, 1.44, 0.96], ["F", 1.78, -2.4, -0.48], ["Mg", 2.64, 1.34, 1.09], ["Mg", 0.08, -3.11, -0.52], ["F", -0.81, 2.54, -1.98], ["Mg", 2.48, 1.34, -2.0], ["F", 3.4, 0.44, -0.49]], "+2": [["F", -0.39, 0.21, -1.97], ["F", -0.41, 0.19, 1.97], ["F", 2.06, 0.47, 0.0], ["F", -1.15, -2.22, 0.01], ["F", -2.49, 0.43, 0.01], ["F", -0.99, 2.4, 0.01], ["F", 1.37, -1.98, -1.51], ["F", 1.37, -1.98, 1.52], ["Mg", -1.9, 1.55, 1.61], ["Mg", 0.58, -2.9, 0.01], ["Mg", -1.92, 1.57, -1.62], ["Mg", 0.6, -0.98, -3.13], ["Mg", 0.6, -0.99, 3.14], ["F", 1.35, 2.7, 1.52], ["F", 1.35, 2.71, -1.5], ["Mg", 2.86, 1.43, 1.57]], "+1": [["F", 2.12, 0.22, -0.04], ["F", -1.1, -0.14, 1.9], ["F", -1.06, -0.12, -1.94], ["F", -1.38, 2.23, -0.02], ["Mg", 0.25, -2.77, -0.03], ["F", 1.03, -2.12, 1.59], ["F", -1.56, -2.4, -0.02], ["F", 1.05, -2.11, -1.63], ["F", -3.06, 0.36, -0.04], ["Mg", -2.32, 1.32, 1.54], ["F", 1.01, 2.55, 1.46], ["Mg", -2.31, 1.32, -1.61], ["F", 1.0, 2.57, -1.52], ["Mg", 2.55, 1.3, 1.54], ["Mg", 0.11, -1.08, 3.07], ["Mg", 2.55, 1.32, -1.58]], "-1": [["Mg", -0.88, 2.28, 0.36], ["Mg", 1.6, -0.7, 1.78], ["Mg", 1.84, -0.96, -1.43], ["F", -1.89, 0.68, -1.61], ["F", 0.24, -2.25, -1.44], ["F", -1.84, 0.88, 1.81], ["F", -2.21, -1.7, 0.16], ["F", 0.27, -2.26, 1.75], ["F", 0.7, 0.15, -2.93], ["F", 0.04, 2.71, -1.36], ["F", 2.7, -1.41, 0.33], ["F", 0.34, 2.46, 1.89], ["Mg", -0.73, -3.04, 0.17], ["Mg", -0.72, 1.56, -2.84], ["F", 0.61, 0.14, 3.31], ["F", 3.04, 0.63, -1.42]]}}}, "notes": {"on all the methods": ["Charges from +3 to −1 were calculated, in a supercell of 78 atoms whose images lie 9.7 Å apart. There, at one mean-value k-point, away from Γ, VASP relaxed 146 defect structures with PBEsol, and then, with r²SCAN, the best at each charge that the defect held. A relaxation stops, often at its first step in the second functional, once it is predicted to gain under 4 meV more in the first or 8 meV in the second (16 after its first step), and that gain is counted. One that runs out of steps may have up to 50 meV left. The size correction (after Kumagai and Oba) uses a static permittivity of 4.6 to 5.4 by axis. Of the structures in PBEsol, 112 began from random places, at charges of +3, +2, +1, 0 and −1, and five of these came to no usable end. An earlier best structure at each such charge was also relaxed further in PBEsol, towards a tolerance of 0.2 meV. Where PBEsol left other forms near the best there, the lowest few were relaxed in r²SCAN too. Last, eight in PBEsol began from the best structure of a nearby charge. That stage, with its finds carried to nearby charges, lowered the first supercell's own state by 0.23 eV at +3 and 0.41 eV at −1. Since the first supercell's size can decide between close structures, three more of them, at charges of +3 and +1, were relaxed in r²SCAN in a larger one too. No clearly lower state came of that.", "No charge more positive than +3 was calculated, though it may reach one, so a level may be missing, and the formation energy too high.", "Only its likeliest places and some random ones were calculated, so a lower one may have been missed.", "A guest that takes a host atom's site, and leaves that atom between the others, can count as this defect too, but the search often misses such forms. The values aren't compared with those of the two as separate defects, which may cost less.", "Only the nearest neighbours are listed, so longer bonds may be left out.", "Every value leaves out spin–orbit coupling, which in r²SCAN hardly changes the host's gap. It is strong in the 5d shell of Au, so any level or spin that involves that shell is less sure.", "The host was relaxed with its symmetry kept. On a coarser k-mesh that both codes took, VASP's gap with the supercell's PAW files differs from our DFT code's in HSE06 by −0.035 eV (−0.4%), and in DD-RSH-CAM by −0.087 eV (−0.6%). The conduction-band bottom is set by our DFT code's gap, so depths below it from VASP's cells would change by as much against VASP's own.", "DD-RSH-CAM's share of exact exchange comes from the electronic permittivity in r²SCAN, and wasn't made self-consistent. Fitted to the screening in the random-phase approximation on r²SCAN's bands, its inverse range is 1.53 Å⁻¹.", "The search can still miss a lower structure. In 91 settled defects of a random sample, twelve further random starting structures at each charge that they held lowered the least energy at some Fermi level by over 0.1 eV in 11, in r²SCAN's first supercell. The median of those falls was 0.4 eV (17% of the gap), and the largest 1.9 eV. Counting unstable charges too, 27 of 424 states fell by over 0.1 eV. This record's search had one more round than was tested there, and how often that still misses a structure wasn't measured.", "At a charge of +3 and −1, the search's last stage replaced its earlier state, for a gain of under 0.5 eV. That earlier state could still be the lower in a larger supercell or a hybrid.", "To scale any error here, 0.1 eV is 1.1% of this crystal's gap in HSE06. The tests and other runs of ours that the methods' notes cite mostly used earlier builds of the programs."], "on r²SCAN": ["Aligned by the mean electrostatic potential, HSE06's valence-band top lies 1.13 eV below r²SCAN's, and its conduction-band bottom 0.29 eV above r²SCAN's, whose gap is 8.05 eV with the supercell's settings. Unless it is said below, a deep level stays put while those edges move, so its depth changes by that edge's shift.", "With r²SCAN, VASP also relaxed the states that are stable or nearly so in a larger supercell, of 192 atoms whose images lie 13.1 Å apart, and corrected them likewise. That changed their energies by +0.14 eV at +3, +0.07 eV at +2, +0.05 eV at +1, −0.04 eV at 0 and −0.05 eV at −1. The results include those changes, while the structures and the relaxation that follows a capture are the first cell's. Any other charge takes the change of the nearest one that was repeated. Counting from the valence-band top, the first cell alone gave (+3/+2) at 1.07 eV; (+2/+1) at 2.87 eV; (+1/−1) at 5.81 eV.", "The level (+1/−1) takes more than one electron at once (negative U), and there the charge 0 lies 0.11 eV higher.", "At a charge of +3, it has 4 F at 1.90 to 2.01 Å, and one Mg atom has moved 2.1 Å away from it. At a charge of +2, with one unpaired electron and 66% of the atoms' spin on one Au, it has 3 F at 2.02 to 2.12 Å, and one Mg atom has moved 2.0 Å away from it. At a charge of +1, it has 3 F at 2.13 to 2.21 Å, and one Mg atom has moved 1.8 Å away from it. At a charge of −1, it has 3 Mg at 2.47 to 2.52 Å and 5 F at 2.57 to 2.87 Å, and 2 F atoms have moved 2.2 to 2.9 Å off their sites.", "At a charge of −1 the defect can capture a hole from the valence-band top, which frees 5.65 eV. The atoms then rearrange, by 22.2 amu^½ Å in mass-weighted distance, and give 1.83 eV to phonons, so the emission peaks at 3.83 eV. Of that relaxation, 0.64 eV is the correction for the cell's size, mostly for the ions' polarisation beyond it. The motion and its forces are only those within the cell. An atom moves by 1.5 Å or more, even to the nearest copy of the final structure. Any error in HSE06's gap passes into these energies. So this capture's relaxation probably includes a step from one well to another, which one pair of parabolas doesn't describe, and no phonon energy, Huang–Rhys factor, barrier or width is given. This capture is at the level (0/−1), 5.65 eV above the valence-band top and 3.81 eV below the conduction-band bottom. That isn't among the levels above, since the state at a charge of 0 misses being stable by 0.11 eV where it comes nearest. In that state, with one unpaired electron and 50% of the atoms' spin on one Au, it has 8 F at 2.37 to 2.88 Å and 4 Mg at 2.63 Å. This isn't the light of a transition within Au's own d or f shells, which wasn't calculated. The hole is taken from its band's edge, though by this method it first traps itself in this crystal, by 1.42 eV, which would lower the zero-phonon line by as much. In our tests of an earlier version of this method in GaN, emission peaks were 0.15 to 0.9 eV too low, or 4 to 26% of its gap.", "Where Au has a partly filled d or f shell, its levels are less sure, since r²SCAN misplaces such a shell.", "With the Fermi level less than 0.87 eV above the valence-band top its energy is below zero, so it would form until it had pushed the Fermi level back.", "The size correction reaches 3.9 eV in the first supercell, so the energy at a charge of +3 and +2 is less sure. The level (+3/+2) lies inside r²SCAN's own valence band, and would leave the gap if it moved with that edge to HSE06's. By this method, the last hole at a charge of +3 is bound hardly more deeply, if at all, than one that traps itself in the perfect crystal, which gains 1.42 eV with its self-interaction avoided. So it may belong or pass to the host, and that charge may not be stable. HSE06 often makes so wide a gap too narrow, by a few tenths of an eV or, in the widest, by over 2 eV, so levels may lie further from one edge or both than is given, and one just inside the true gap may be missed. The edges' error also passes into the formation energies of charged states, and of those with a shallow or localised carrier.", "The chemical potentials rest on energies at 0 K in r²SCAN, by our DFT code, of the elements, the host and any competing phases, each relaxed within its symmetry and searched for lower magnetic states in small cells. Those phases were picked from lists of known and predicted crystals by earlier calculations and learned potentials' estimates, so one may have been missed. Unmeasured cells that seem to be only the host with a little of the guest weren't counted.", "At a charge of +3 and +2 it has pushed one Mg so far that it may have taken that atom's site, and left that atom as the interstitial. The two may then cost less apart."], "on HSE06": ["Our DFT code then relaxed the perfect cell and six of the defect's structures in HSE06, on the same lattice. The perfect cell's atoms hardly moved. The valence-band top and the gap of 9.47 eV are HSE06's by our DFT code for the crystal's own cell, whose atoms were relaxed likewise, but on a k-mesh and with its symmetry kept. That hardly changed the gap.", "At each structure's end our DFT code searched for a lower electronic state, with the net spin free. The atoms were held in that search, so it can miss a state that is lower only once they have moved. For the states that count it found none more than 0.03 eV lower.", "At a charge of +1 the defect was also relaxed from the structure and spin that it has in DD-RSH-CAM, which gave no clearly lower state that it holds tightly.", "With r²SCAN, VASP also relaxed the states that are stable or nearly so in a larger supercell, of 192 atoms whose images lie 13.1 Å apart, and corrected them likewise. That changed their energies by +0.14 eV at +3, +0.07 eV at +2, +0.05 eV at +1, −0.04 eV at 0 and −0.05 eV at −1. HSE06 wasn't run in that cell, and its energies at those charges are given the same changes. Any other charge takes the change of the nearest one that was repeated.", "As the Fermi level rises through the gap, the defect's charge goes from +3 to +2, then +1, then −1. (+3/+2) lies 1.09 eV above the valence-band top and 8.38 eV below the conduction-band bottom. (+2/+1) lies 2.83 eV above the valence-band top and 6.63 eV below the conduction-band bottom. (+1/−1) lies 5.96 eV above the valence-band top and 3.51 eV below the conduction-band bottom. It takes more than one electron at once (negative U), and there the charge 0 lies 0.17 eV higher.", "Counting from the valence-band top, the study from r²SCAN's energies, in the same gap, has (+3/+2) at 1.00 eV; (+2/+1) at 2.86 eV; (+1/−1) at 5.77 eV.", "At a charge of +3, it has 4 F at 1.89 to 1.96 Å, and one Mg atom has moved 2.1 Å away from it. At a charge of +2, with one unpaired electron and 67% of the atoms' spin on one Au, it has 3 F at 2.00 to 2.11 Å, and one Mg atom has moved 2.0 Å away from it. At a charge of +1, it has 3 F at 2.13 to 2.19 Å, and one Mg atom has moved 1.8 Å away from it. At a charge of −1, it has 3 Mg at 2.48 to 2.53 Å and 6 F at 2.55 to 3.02 Å, and 2 F atoms have moved 2.2 to 2.9 Å off their sites.", "The defect's own relaxation in HSE06 gained 0.05 eV at +3, 0.01 eV at +2, 0.02 eV at +1, 0.01 eV at 0 and 0.01 eV at −1.", "The following capture's numbers are only for information, and aren't settled, since one of its two states isn't counted as stable. At a charge of −1 the defect can capture a hole from the valence-band top, which frees 5.79 eV. The atoms then rearrange, by 22.0 amu^½ Å in mass-weighted distance, and give 1.82 eV to phonons, so the emission peaks at 3.97 eV. Of that relaxation, 0.65 eV is the correction for the cell's size, mostly for the ions' polarisation beyond it. The motion and its forces are only those within the cell. An atom moves by 1.5 Å or more, even to the nearest copy of the final structure. Any error in HSE06's gap passes into these energies. So this capture's relaxation probably includes a step from one well to another, which one pair of parabolas doesn't describe, and no phonon energy, Huang–Rhys factor, barrier or width is given. This capture is at the level (0/−1), 5.79 eV above the valence-band top and 3.68 eV below the conduction-band bottom. That isn't among the levels above, since the state at a charge of 0 misses being stable by 0.17 eV where it comes nearest. In that state, with one unpaired electron and 45% of the atoms' spin on one Au, it has 7 F at 2.36 to 2.87 Å and 4 Mg at 2.63 to 2.65 Å.", "Where Au has a partly filled d or f shell, its levels are less sure, since its starting structures and spins come from semilocal functionals, and a hybrid too can misplace such a shell.", "In the study in r²SCAN, the last hole at a charge of +3 is bound hardly more deeply, if at all, than one that traps itself in the perfect crystal, which gains 1.42 eV with its self-interaction avoided. So it may belong or pass to the host, and that charge may not be stable. HSE06 often makes so wide a gap too narrow, by a few tenths of an eV or, in the widest, by over 2 eV, so levels may lie further from one edge or both than is given, and one just inside the true gap may be missed.", "At a charge of +3 and +2 it has pushed one Mg so far that it may have taken that atom's site, and left that atom as the interstitial. The two may then cost less apart."], "on DD-RSH-CAM": ["Our DFT code then relaxed the perfect cell and six of the defect's structures in DD-RSH-CAM, on the same lattice. The perfect cell's atoms moved by up to 0.01 Å, which gained 0.03 eV, and the defect's structures were given the same moves beforehand. The valence-band top and the gap of 14.21 eV are DD-RSH-CAM's by our DFT code for the crystal's own cell, whose atoms were relaxed likewise, but on a k-mesh and with its symmetry kept. That widened the gap by 0.01 eV. DD-RSH-CAM's share of exact exchange falls from 100% at short range to 51% at long range, which is the inverse of the crystal's electronic permittivity, and is half way between at 0.3 Å.", "At each structure's end our DFT code searched for a lower electronic state, with the net spin free. The atoms were held in that search, so it can miss a state that is lower only once they have moved. For the states that count it found none more than 0.03 eV lower.", "At a charge of +1 the defect was also relaxed from the structure and spin that it has in HSE06, which gave no clearly lower state that it holds tightly.", "With r²SCAN, VASP also relaxed the states that are stable or nearly so in a larger supercell, of 192 atoms whose images lie 13.1 Å apart, and corrected them likewise. That changed their energies by +0.14 eV at +3, +0.07 eV at +2, +0.05 eV at +1, −0.04 eV at 0 and −0.05 eV at −1. DD-RSH-CAM wasn't run in that cell, and its energies at those charges are given the same changes. Any other charge takes the change of the nearest one that was repeated.", "As the Fermi level rises through the gap, the defect's charge goes from +3 to +2, then +1, then −1. (+3/+2) lies 4.06 eV above the valence-band top and 10.16 eV below the conduction-band bottom. (+2/+1) lies 6.00 eV above the valence-band top and 8.21 eV below the conduction-band bottom. (+1/−1) lies 9.68 eV above the valence-band top and 4.54 eV below the conduction-band bottom. It takes more than one electron at once (negative U), and there the charge 0 lies 0.50 eV higher.", "Counting from the valence-band top, the study from r²SCAN's energies, in HSE06's gap of 9.5 eV, has (+3/+2) at 1.00 eV; (+2/+1) at 2.86 eV; (+1/−1) at 5.77 eV. That puts (+3/+2) 8.47 eV, (+2/+1) 6.61 eV and (+1/−1) 3.70 eV below HSE06's conduction-band bottom.", "At a charge of +3, it has 4 F at 1.86 to 1.92 Å, and one Mg atom has moved 2.1 Å away from it. At a charge of +2, with one unpaired electron and 75% of the atoms' spin on one Au, it has 3 F at 1.98 to 2.10 Å, and one Mg atom has moved 2.1 Å away from it. At a charge of +1, it has 3 F at 2.17 Å, and one Mg atom has moved 2.0 Å away from it. At a charge of −1, it has 3 Mg at 2.50 to 2.54 Å and 6 F at 2.56 to 3.02 Å, and 2 F atoms have moved 2.3 to 2.9 Å away from it.", "The defect's own relaxation in DD-RSH-CAM gained 0.31 eV at +3, 0.13 eV at +2, 0.15 eV at +1, 0.08 eV at 0 and 0.08 eV at −1.", "At a charge of +2 the defect can capture an electron from the conduction-band bottom, which frees 8.21 eV. The atoms then move, by 5.3 amu^½ Å in mass-weighted distance, and give 2.20 eV to phonons, so the emission peaks at 6.01 eV. Of that relaxation, 0.67 eV is the correction for the cell's size, mostly for the ions' polarisation beyond it. The motion and its forces are only those within the cell. By the forces that set off that motion, the phonons' mean energy is 62 meV, and so the Huang–Rhys factor is 35. That makes the band 0.87 eV wide at half its height in the cold, and 0.95 eV at 300 K. The two states' parabolas cross 4.1 eV up, which is the classical barrier to capture without light. Any error in DD-RSH-CAM's gap passes into these energies. Stiff modes rule the phonons' mean energy, so the Huang–Rhys factor is a lower bound. This isn't the light of a transition within Au's own d or f shells, which wasn't calculated. This hybrid's light, as it's calculated here, wasn't checked against measurement.", "Where Au has a partly filled d or f shell, its levels are less sure, since its starting structures and spins come from semilocal functionals, and a hybrid too can misplace such a shell.", "In the study in r²SCAN, the last hole at a charge of +3 is bound hardly more deeply, if at all, than one that traps itself in the perfect crystal, which gains 1.42 eV with its self-interaction avoided. So it may belong or pass to the host, and that charge may not be stable. In our tests on seven alkali halides, DD-RSH-CAM's gap was within 0.45 eV of the measured one in five, and 0.8 and 1.3 eV too wide in the two fluorides. So this gap may be too wide, and levels may lie nearer one edge or both than is given.", "At a charge of +3, +2 and +1 it has pushed one Mg so far that it may have taken that atom's site, and left that atom as the interstitial. The two may then cost less apart."]}, "run_times": ["HSE06 single point, with a search for lower states, in our DFT code, 2 runs (78 to 79 atoms): 225 to 950 s each on 8 vCPUs (AMD EPYC, Intel Xeon).", "HSE06 relaxation, with a search for lower states, in our DFT code, 8 runs (78 to 79 atoms): 119 to 925 s each on 8 vCPUs (AMD EPYC, Intel Xeon).", "HSE06 band edges of the host in our DFT code (6 atoms): 5 s on 16 vCPUs (AMD EPYC).", "HSE06 relaxation of the host's own cell in our DFT code (6 atoms): 10 s on 8 vCPUs (AMD EPYC).", "HSE06 band edges of the host in our DFT code (6 atoms): 11 s on 8 vCPUs (AMD EPYC).", "DD-RSH-CAM single point, with a search for lower states, in our DFT code, 2 runs (78 to 79 atoms): 279 to 546 s each on 8 vCPUs (AMD EPYC, Intel Xeon).", "DD-RSH-CAM relaxation, with a search for lower states, in our DFT code, 7 runs (78 to 79 atoms): 270 to 3,949 s each on 8 vCPUs (AMD EPYC, Intel Xeon).", "DD-RSH-CAM band edges of the host in our DFT code (6 atoms): 10 s on 16 vCPUs (AMD EPYC).", "DD-RSH-CAM relaxation of the host's own cell in our DFT code (6 atoms): 80 s on 8 vCPUs (Intel Xeon).", "DD-RSH-CAM band edges of the host in our DFT code (6 atoms): 14 s on 8 vCPUs (AMD EPYC).", "HSE06 single point of a reference in our DFT code (1 atoms): 15 s on 8 vCPUs (AMD EPYC).", "r²SCAN single point, with a search for lower states, in our DFT code, 5 runs (78 to 79 atoms): 30 to 115 s each on 8 vCPUs (AMD EPYC, Intel Xeon).", "r²SCAN single point of a reference in our DFT code (1 atoms): 20 s on 8 vCPUs (Intel Xeon).", "G₀W₀ of the host in our DFT code (6 atoms): 6 s on 16 vCPUs (AMD EPYC).", "G₀W₀ of a doped supercell in our DFT code, 3 runs (79 atoms): 127 to 144 s each on 16 vCPUs (AMD EPYC)."]}